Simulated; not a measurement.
{"formula": "Ca2CuIrO6", "space_group": "P-1", "property": "relaxed structure and formation energy", "method": {"name": "r²SCAN+U (U = 3 eV on Cu)", "program": "dft", "known_error": "On oxides, oxysalts and halides of mono- and divalent Cu in our tests, each left out of the fit of its elements' energies, it missed measured formation enthalpies by 0.02 eV per atom on average. Its competing phases and elements may have used one too. Put on one zero, their energies agreed within 0.13 meV per atom in nine of ten, but about one magnetic run in fifty ended in another state."}, "notes": ["A learned potential took the relaxation's first steps, and DFT finished it. No distortion of lower symmetry was looked for, except any that an order of spins or orbitals brings, so the crystal may be unstable against one.", "The values with spin–orbit coupling rest on a further run, with no atom moved and the spins started along c. All the others leave it out.", "The hull is built from a list of measured and predicted phases of these elements, in the same method. Most of those were relaxed by a learned potential and then loosely by DFT, which in a few left the potential's cell as it was.", "The energies of the metals with a U, and of O₂, F₂ and Cl₂, each have a shift that is fitted to measured formation enthalpies.", "A label such as Ca1 counts that element's sites, in the structure's order.", "The formation energy is relative to fcc Ca, Cu's fitted energy, fcc Ir and O₂'s fitted energy.", "Its gap is called direct or indirect in the zone of the magnetic cell, which is twice as large as the crystal's primitive cell and folds its bands.", "With spin–orbit coupling a gap in r²SCAN+U is usually too narrow, so it needn't be nearer the real one than the gap without.", "The magnetic orders were compared without spin–orbit coupling, which is strong on Ir, and can change which is lowest.", "r²SCAN+U can choose the wrong magnetic order, or give one to a crystal that really has none.", "Where Cu is beyond divalent, the gap and the moments can be false: r²SCAN with a U gave both to LaCuO₃, whose films are paramagnetic metals (Wang et al., arXiv:2504.07369, 2025).", "With a U, an order of the d orbitals can distort a crystal far more than it really does."], "caution": "Some of these results are doubtful; see the notes after them.", "values": {"formation_energy_eV_per_atom": -1.913, "energy_above_hull_meV_per_atom": 0, "band_gap_eV": 0.5, "gap_is_direct": false, "least_direct_gap_eV": 0.54, "density_g_per_cm3": 6.21, "volume_Å3_per_atom": 11.55, "magnetic_order": "antiferromagnetic", "kind_of_order_is_decided_in_this_method": true, "net_moment_μB_per_formula_unit": 0.0, "formation_energy_with_spin_orbit_eV_per_atom": -1.922, "band_gap_with_spin_orbit_eV": 0.35, "dimensions_of_bonding": 3, "is_polar": false, "nearest_neighbours_Å": {"Ir–O": 1.91, "Cu–O": 1.94, "Ca–O": 2.3}, "neighbours": {"Ca1 and Ca2": "8 O at 2.30 to 2.72 Å [1 more O at 3.27 Å]", "Cu1 and Cu2": "6 O (4 at 1.94 to 2.00 and 2 at 2.37 to 2.40 Å) [CuO₆ octahedron, uneven bonds, angles 83 to 97°]", "Ir1 and Ir2": "6 O at 1.91 to 1.95 Å [IrO₆ octahedron]", "O1 and O6": "1 Ir at 1.94 to 1.95 Å, 1 Cu at 1.94 to 1.96 Å (Ir–O–Cu 144 to 146°) and 2 Ca at 2.30 to 2.41 Å", "O2 and O3": "1 Ir at 1.91 to 1.92 Å, 3 Ca at 2.30 to 2.57 Å and 1 Cu at 2.37 to 2.40 Å", "O4 and O5": "1 Ir at 1.94 Å, 1 Cu at 2.00 Å (Ir–O–Cu 144 to 145°) and 3 Ca (1 at 2.35 to 2.37 and 2 at 2.65 to 2.72 Å)"}, "shortest_distances_of_other_pairs_Å": {"Ca–Cu": 3.09, "Ca–Ir": 3.11, "Ca–Ca": 3.68, "Cu–Ir": 3.71}, "lowest_mixture_of_other_formulas": [{"formula": "Ca2Ir2O7", "space_group": "Fd-3m", "share_of_atoms": 0.367, "formation_energy_eV_per_atom": -1.889, "structure_is_from": "Alexandria"}, {"formula": "Ca3IrO6", "space_group": "R-3", "share_of_atoms": 0.333, "formation_energy_eV_per_atom": -2.453, "structure_is_from": "OQMD"}, {"formula": "CaCu2O4", "space_group": "I4_1/a", "share_of_atoms": 0.233, "formation_energy_eV_per_atom": -1.479, "structure_is_from": "the Materials Project"}, {"formula": "CuO", "space_group": "C2/c", "share_of_atoms": 0.067, "formation_energy_eV_per_atom": -0.813, "structure_is_from": "the Materials Project"}], "energy_above_that_mixture_meV_per_atom": -4}, "structure": {"cell": {"a": 5.459, "b": 5.732, "c": 7.419, "alpha": 90.16, "beta": 90.24, "gamma": 95.73}, "sites": [["Ca", "2i", 0.0005, 0.5667, 0.7518], ["Ca", "2i", 0.478, 0.9345, 0.2504], ["Cu", "1a", 0, 0, 0], ["Cu", "1h", 0.5, 0.5, 0.5], ["Ir", "1b", 0, 0, 0.5], ["Ir", "1e", 0.5, 0.5, 0], ["O", "2i", 0.1029, 0.9688, 0.7494], ["O", "2i", 0.1599, 0.7263, 0.4456], ["O", "2i", 0.2214, 0.6703, 0.0438], ["O", "2i", 0.3058, 0.1913, 0.4494], ["O", "2i", 0.31, 0.2038, 0.0542], ["O", "2i", 0.4008, 0.459, 0.7501]], "relaxed_in": "r²SCAN+U (U = 3 eV on Cu)", "before_relaxation": {"source": "a calculated one from the Materials Project", "space_group": "P2_1/c", "cell": {"a": 5.421, "b": 5.634, "c": 9.401, "beta": 125.07}, "sites": [["Ca", "4e", 0.2648, 0.0605, 0.75], ["Cu", "2a", 0, 0, 0], ["Ir", "2d", 0.5, 0, 0.5], ["O", "4e", 0.1572, 0.0341, 0.2573], ["O", "4e", 0.2581, 0.6917, 0.0507], ["O", "4e", 0.3668, 0.2095, 0.053]]}}, "notes_on_the_results": {"notes": ["The crystal's relaxation began in space group P2_1/c with 20 atoms in the primitive cell, and didn't keep that symmetry.", "Another structure of this formula, one from the Materials Project in space group P2_1/c, lies 6 meV per atom above the crystal.", "Occupations of the d shells' natural orbitals, out of 1 for each spin, with U = 3 eV on Cu: Cu2, majority 0.99 × 4, 0.97 and minority 1.00 × 2, 0.99, 0.98, 0.36; Cu1, majority 1.00, 0.99 × 3, 0.97 and minority 1.00 × 2, 0.99, 0.98, 0.36.", "The electrons with a U may settle in several states, and this is the lowest that a search found in this cell. The orbitals with a U have less symmetry than the starting structure, and the atoms were free to follow.", "Its band edges weren't searched for again with spin–orbit coupling, so its gap with that may be too wide.", "The crystal has moments on Ir, which has no U, and in our tests on such compounds the gap in r²SCAN+U was typically a third of HSE06's."]}, "run_times": {"relaxation_and_ground_state": ["The learned potential PET-MAD, first guess at the structure, which DFT may not use (20 atoms): 15 s on 4 vCPUs (Intel Xeon).", "r²SCAN+U single point, 3 runs (20 atoms): from 22 s (120 k-points, light settings) to 30 s (48 k-points, spin-polarised) on 4 vCPUs (AMD EPYC), summing to 79 s.", "r²SCAN+U single point, 86 runs: from 10 s (40 atoms, 12 k-points, spin-polarised, light settings) to 2.5 min (40 atoms, 96 k-points, spin-polarised) on 16 vCPUs (AMD EPYC), summing to 64 min.", "r²SCAN+U search for the lowest filling of the orbitals, 2 runs (20 atoms, 12 k-points, spin-polarised, light settings): 60 to 61 s each on 4 vCPUs (AMD EPYC).", "r²SCAN+U search for the lowest filling of the orbitals (40 atoms, 8 k-points, spin-polarised, light settings): 15 s on 16 vCPUs (AMD EPYC).", "r²SCAN+U relaxation, 13 runs (spin-polarised): from 21 s (20 atoms, 90 k-points, 6 steps) to 2.4 min (40 atoms, 48 k-points, 5 steps) on 16 vCPUs (AMD EPYC), summing to 13 min.", "r²SCAN+U single point with band energies, 4 runs (40 atoms, spin-polarised): from 33 s (36 k-points, bands at 13 k-points) to 2.5 min (96 k-points, bands at 174 k-points) on 16 vCPUs (AMD EPYC), summing to 5.8 min.", "r²SCAN+U+SOC single point with band energies (40 atoms, 36 k-points, bands at 13 k-points): 14 min on 16 vCPUs (AMD EPYC).", "Together these used 26 vCPU-hours."]}}